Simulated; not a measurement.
{"formula": "MgPd2", "space_group": "Pnma", "property": "plasma frequency and Fermi velocity", "method": {"name": "r²SCAN", "program": "The DFT code and BoltzTraP2 26.3.1", "known_error": "In our tests on 28 metals, its plasma frequencies missed the measured ones by 13% in the median and were mostly too high, most of all in the magnets Fe and FeSn, at 1.7 and 2.6 times the measured."}, "notes": ["BoltzTraP2 interpolated the bands from 504 irreducible k-points. The sums over the Fermi surface are at 300 K, without spin–orbit coupling. The plasma frequency is Drude's, unscreened. All electrons are taken to have one mean free path λ, which isn't calculated. Correlations that make electrons heavier are left out."], "values": {"plasma_frequency_eV": 4.54, "rms_fermi_velocity_1e5_m_per_s": 7.67, "resistivity_times_mean_free_path_1e-16_ohm_m2": 19.0, "lowest_plasma_frequency_eV": 3.62, "highest_plasma_frequency_eV": 4.98, "resistivity_times_mean_free_path_along_best_axis_1e-16_ohm_m2": 15.4, "resistivity_times_mean_free_path_along_worst_axis_1e-16_ohm_m2": 30.0}, "structure": {"cell": {"a": 5.47, "b": 4.145, "c": 8.09}, "sites": [["Mg", "4c", 0.1663, 0.25, 0.0978], ["Pd", "4c", 0.0695, 0.25, 0.7642], ["Pd", "4c", 0.157, 0.25, 0.4272]], "relaxed_in": "r²SCAN", "starting_structure": "a calculated one from the Materials Project"}, "ground_state": {"method": "r²SCAN", "program": "dft", "energy_above_hull_meV_per_atom": 0, "magnetic_order": "none"}, "notes_on_the_results": {"notes": ["The plasma frequency is 4.98 eV along c, 4.89 along a and 3.62 along b, with a root mean square of 4.54.", "The resistivity times λ is 15.4 × 10⁻¹⁶ Ω m² along a, 16.8 along c and 30.0 along b, with a harmonic mean of 19.0."]}, "run_times": {"this_property": ["r²SCAN single point with band energies, 5 runs (12 atoms, 240 k-points): from 10 s (bands at 84 k-points) to 28 s (bands at 504 k-points) on 16 vCPUs, summing to 97 s.", "BoltzTraP2, band interpolation and Boltzmann transport, 3 runs (12 atoms, 8 bands): from 7 s (84 irreducible k-points) to 10 s (504 irreducible k-points) on 4 vCPUs (AMD EPYC), summing to 25 s.", "Together these used 28 vCPU-minutes."]}}